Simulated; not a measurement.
{"formula": "SrBi2Ta2O9", "space_group": "Cmc2_1", "property": "a dopant's or impurity's charge states, levels and formation energy", "of": {"defect": "Ir on Sr's site"}, "series": ["Guests on Sr's site in SrBi2Ta2O9 (Cmc2_1)", "Ir on Sr's site in different crystals"], "results": {"r²SCAN": {"method": {"name": "r²SCAN supercell at one k-point, searched from several starting structures in PBEsol, corrected for its size, and set against HSE06's band edges, with the energies of the states that are stable or nearly so from a larger supercell of 252 atoms", "program": "VASP 6.6.1 for the supercells and the alignment of the band edges, and our DFT code for the host's permittivities, gap in HSE06 and competing phases, with our own scripts for the search, the relaxations and the size correction", "known_error": "As it's run here, against 33 measured levels of 4d and 5d metals on a site (21 in Si or Ge), this method was 0.18 eV off on average, or 14% of the gap (35% at worst), and mostly too high, where guessing mid-gap is 26% off. Any that it didn't find in the gap (5) count as at its edge. That passed our mark. The tests of the method as it's run here weren't blind: the calculation, and our rules for which values count, were refined after results on those cases had been seen, though nothing was fitted to them. Formation energies were checked only for 8 interstitial 3d metals in Si, and were 0.43 eV (16%) from measured ones on average, and mostly too low.", "formation_energies": "They are VASP's, all lowered by 0.11 eV, which is our DFT code's difference from it on single points at a charge of +1, each with its own elements. That is because VASP's PAW files here are lighter. At a charge of +3 the shifted energy still lies about 0.14 eV above our DFT code's."}, "values": {"host_band_gap_in_HSE06_eV": 3.77, "stable_charges": [3, 2, 1, -1], "further_charges_may_be_stable": true, "transition_levels": [{"charges": "+3/+2", "above_valence_band_eV": 1.1, "below_conduction_band_eV": 2.67}, {"charges": "+2/+1", "above_valence_band_eV": 1.63, "below_conduction_band_eV": 2.13}, {"charges": "+1/-1", "above_valence_band_eV": 2.57, "below_conduction_band_eV": 1.19}], "formation_energy_with_fermi_level_at_valence_band_top_eV": {"+3": -2.01, "+2": -0.91, "+1": 0.72, "0": 3.38, "-1": 5.87}, "formation_energy_with_fermi_level_in_mid_gap_eV": 2.61, "growth_for_these_energies": {"favours_the_defect": "most", "chemical_potentials_from_elements_at_0_K_eV": {"Ir": 0.0, "Sr": -5.83}, "in_equilibrium_with": ["elemental Ir", "solid IrO₂ from the Materials Project", "solid BiTaO₄ from the Materials Project"]}, "unpaired_electrons": {"+3": 0, "+2": 1, "+1": 0, "-1": 0}, "capture_of_a_carrier": {"charge_before": 2, "captures": "electron", "zero_phonon_line_eV": 2.13, "relaxation_energy_eV": 1.12, "mean_phonon_energy_meV": 58, "huang_rhys_factor": null, "classical_barrier_to_nonradiative_capture_eV": 0.23, "emission_peak_if_radiative_eV": 1.01, "emission_width_at_300_K_eV": 0.67}}, "bader_charges": {"method": "Bader's partition of r²SCAN's density in our DFT code, on VASP's structures and spins, in units of e. They are usually much smaller than formal charges.", "by_the_cell's_charge": {"+3": {"guest": 1.88, "atom_that_it_replaces": 1.63, "nearest_neighbours": [{"element": "O", "count": 6, "mean_charge": -1.14, "in_the_perfect_crystal": -1.35}]}, "+2": {"guest": 1.7, "atom_that_it_replaces": 1.63, "nearest_neighbours": [{"element": "O", "count": 6, "mean_charge": -1.2, "in_the_perfect_crystal": -1.35}]}, "+1": {"guest": 1.36, "atom_that_it_replaces": 1.63, "nearest_neighbours": [{"element": "O", "count": 5, "mean_charge": -1.23, "in_the_perfect_crystal": -1.34}]}, "−1": {"guest": 0.62, "atom_that_it_replaces": 1.63, "nearest_neighbours": [{"element": "O", "count": 4, "mean_charge": -1.26, "in_the_perfect_crystal": -1.36}]}}}, "second_code": {"method": "Our DFT code repeated the stable states in r²SCAN as single points on VASP's structures and spins, with its own PAW files and its own energies of the elements. It then searched each for a lower electronic state, with the spin free and the atoms held. The structures, the band edges, any change in a larger supercell and any hydrogen-like estimate are taken from the first calculation, so those aren't checked.", "levels_above_valence_band": {"(+3/+2)": {"VASP_eV": 1.1, "dft_eV": 1.22, "difference_as_percent_of_the_gap": 3.1}, "(+2/+1)": {"VASP_eV": 1.63, "dft_eV": 1.65, "difference_as_percent_of_the_gap": 0.6}, "(+1/−1)": {"VASP_eV": 2.57, "dft_eV": 2.63, "difference_as_percent_of_the_gap": 1.7}}, "formation_energy_from_the_elements_in_mid_gap": {"VASP_eV": 8.55, "dft_eV": 8.44, "difference_as_percent": -1.3}, "search_by_charge": {"+3": "It found no state more than 0.05 eV lower.", "+2": "It found no state more than 0.05 eV lower.", "+1": "It found no state more than 0.05 eV lower.", "−1": "It found no state more than 0.05 eV lower."}}, "g0w0": {"method": "Our DFT code ran G₀W₀ from r²SCAN, without spin–orbit coupling, on the host's own cell, with a k-mesh of 5×5×2, and on the defect's closed shells, with the supercell's 112 sites and one k-point. A closed shell's quasiparticle gives the level with the atoms held, and our own code corrects that for the cell's size, taking its charge as a point. VASP's energy of the relaxation that follows is added where an electron leaves, and subtracted where one arrives. A level that takes several electrons at once is the mean of its steps. These levels weren't converged in the cell's size or checked against measurements, and a d or f level can depend strongly on the functional from which G₀W₀ starts.", "host's_gap_eV": 4.11, "levels": {"(+3/+2)": {"r²SCAN's_level_as_percent_of_HSE06's_gap": 29, "G₀W₀'s_level_above_its_valence_band_eV": 1.08, "as_percent_of_its_gap": 26, "steps": [{"from_charge": 3, "to_charge": 2, "G₀W₀'s_level_with_the_atoms_held_eV": 2.58, "r²SCAN's_relaxation_energy_eV": 1.44, "change_in_a_larger_supercell_eV": -0.06}]}, "(+2/+1)": {"r²SCAN's_level_as_percent_of_HSE06's_gap": 43, "G₀W₀'s_level_above_its_valence_band_eV": 1.53, "as_percent_of_its_gap": 37, "steps": [{"from_charge": 1, "to_charge": 2, "G₀W₀'s_level_with_the_atoms_held_eV": 0.43, "r²SCAN's_relaxation_energy_eV": 1.03, "change_in_a_larger_supercell_eV": 0.07}]}, "(+1/−1)": {"r²SCAN's_level_as_percent_of_HSE06's_gap": 68, "G₀W₀'s_level_above_its_valence_band_eV": 2.71, "as_percent_of_its_gap": 66, "steps": [{"from_charge": 1, "to_charge": 0, "G₀W₀'s_level_with_the_atoms_held_eV": 4.06, "r²SCAN's_relaxation_energy_eV": 1.24, "change_in_a_larger_supercell_eV": 0.01}, {"from_charge": -1, "to_charge": 0, "G₀W₀'s_level_with_the_atoms_held_eV": 1.42, "r²SCAN's_relaxation_energy_eV": 1.19, "change_in_a_larger_supercell_eV": -0.01}]}}}}, "HSE06": {"method": {"name": "HSE06 supercell at one k-point, with the atoms relaxed from where r²SCAN left them after a search in PBEsol, and corrected for its size, with r²SCAN's changes of energy in a larger supercell of 252 atoms", "program": "Our DFT code, after the semilocal runs in VASP 6.6.1, with our own scripts for the search, the relaxations and the size correction", "known_error": "As it's run here, against 33 measured levels of 4d and 5d metals on a site (21 in Si or Ge), this method was 0.12 eV off on average, or 10% of the gap (32% at worst), and mostly too high, where guessing mid-gap is 26% off. Any that it didn't find in the gap (6) count as at its edge. That passed our mark. The tests of the method as it's run here weren't blind: the calculation, and our rules for which values count, were refined after results on those cases had been seen, though nothing was fitted to them."}, "values": {"host_band_gap_eV": 3.76, "stable_charges": [3, 2, 1, -1], "further_charges_may_be_stable": true, "transition_levels": [{"charges": "+3/+2", "above_valence_band_eV": 1.06, "below_conduction_band_eV": 2.7}, {"charges": "+2/+1", "above_valence_band_eV": 1.32, "below_conduction_band_eV": 2.44}, {"charges": "+1/-1", "above_valence_band_eV": 2.74, "below_conduction_band_eV": 1.02}], "capture_of_a_carrier": {"charge_before": 2, "captures": "electron", "zero_phonon_line_eV": 2.44, "relaxation_energy_eV": 1.42, "mean_phonon_energy_meV": 58, "huang_rhys_factor": null, "classical_barrier_to_nonradiative_capture_eV": 0.18, "emission_peak_if_radiative_eV": 1.02, "emission_width_at_300_K_eV": 0.75}}}, "DD-RSH-CAM": {"method": {"name": "DD-RSH-CAM supercell at one k-point, with the atoms relaxed from where r²SCAN left them after a search in PBEsol, and corrected for its size, with r²SCAN's changes of energy in a larger supercell of 252 atoms", "program": "Our DFT code, after the semilocal runs in VASP 6.6.1, with our own scripts for the search, the relaxations and the size correction", "known_error": "As it's run here, against 31 measured levels of 4d and 5d metals on a site (21 in Si or Ge), this method was 0.17 eV off on average, or 13% of the gap (32% at worst), and mostly too high, where guessing mid-gap is 25% off. Any that it didn't find in the gap (6) count as at its edge. That passed our mark. It gave no value for 2 more. The tests of the method as it's run here weren't blind: the calculation, and our rules for which values count, were refined after results on those cases had been seen, though nothing was fitted to them."}, "values": {"host_band_gap_eV": 4.43, "stable_charges": [3, 1, -1], "further_charges_may_be_stable": true, "transition_levels": [{"charges": "+3/+1", "above_valence_band_eV": 1.33, "below_conduction_band_eV": 3.1}, {"charges": "+1/-1", "above_valence_band_eV": 3.31, "below_conduction_band_eV": 1.12}]}}}, "agreement": "The functionals r²SCAN, HSE06 and DD-RSH-CAM agree that this defect can turn positive (a donor level) or negative (an acceptor level), but not on its charges: in r²SCAN and HSE06 it is stable at a charge of +3, +2, +1 and −1; in DD-RSH-CAM at +3, +1 and −1. A level counts here however deep it is, and needn't dope the crystal. Further charges may be stable in each. Of the levels that can be compared, (+2/+1) differs most: r²SCAN and HSE06 put it 43% and 35% of the way up their gaps, and differ by 8% of the gap. These results aren't independent: the hybrids start from r²SCAN's structures and spins, or from each other's, and try no other charge, and r²SCAN takes HSE06's band edges.", "formation_energy_from_the_elements_in_mid_gap": {"about": "The guest comes from its element at 0 K, and any atom that it replaces returns to its own, so no compound limits their chemical potentials. The Fermi level is in the middle of HSE06's gap, and each method has its own lowest charge there. The elements have r²SCAN's structures and magnetic orders in each method, but for weak moments and moves worth under 0.05 eV, and any change that r²SCAN found in a larger supercell is added in each. Unless it's noted otherwise, the r²SCAN and rev-vdW-DF2 values are VASP's, shifted by our DFT code's difference from it on single points in r²SCAN. The HSE06 value comes from the same code and supercells as its levels, with no dispersion forces. The rev-vdW-DF2 value comes from single points in VASP on r²SCAN's structures and spins, at each charge within 0.5 eV of the lowest in r²SCAN. HSE06's and rev-vdW-DF2's formation energies haven't been checked against measurements. HSE06's value rests on elemental Ir, and a hybrid is poorly suited to a metal with partly filled d bands.", "r²SCAN": {"program": "VASP, shifted towards our DFT code", "charge": 1, "energy_eV": 8.44}, "HSE06": {"program": "our DFT code", "charge": 1, "energy_eV": 7.84, "by_charge_with_fermi_level_at_valence_band_top_eV": {"+3": 3.58, "+2": 4.64, "+1": 5.96, "−1": 11.44}}, "rev-vdW-DF2": {"program": "VASP, shifted towards our DFT code", "charge": 1, "energy_eV": 8.57}, "agreement": {"on_the_sign": "they agree", "spread_eV": 0.73, "spread_as_percent_of_the_mean_size": 9}}, "explaining_quantities": {"about": "These are for the first supercell, and the charges that came out stable, except those whose energy is only an estimate. Each functional relaxes from the last one's structure, and stops once it's predicted to gain under 8 meV more (16 in r²SCAN, after its first step), so distances may be a few hundredths of an Å off its own minimum, or still the last one's. One k-point can split bonds that should be equal, by as much as 6% for a soft centre in a narrow gap, and so a splitting of that size doesn't show a real distortion. A guest's move off its site may be false too. Orbitals are Kohn–Sham ones at the supercell's one k-point, which misses the band edges, and count from that functional's own valence-band top with no correction for the cell's charge, so they aren't transition levels. The nearest atoms needn't all be bonded.", "host_band_edges_on_r²SCAN's_structure_with_the_mean_potentials_aligned": {"r²SCAN": {"valence_band_top_eV": 0.0, "conduction_band_bottom_eV": 2.92}, "HSE06": {"valence_band_top_eV": -0.57, "conduction_band_bottom_eV": 3.2}}, "host_static_permittivity_in_r²SCAN_principal_values": [65.8, 75.7, 85.4], "r²SCAN": {"moments_and_shares": "within VASP's atomic spheres", "nearest_atoms_of_the_replaced_atom_Å": {"O": [2.52, 2.58, 2.58, 2.61, 2.61, 2.7, 2.78, 2.78, 2.88, 3.0, 3.0, 3.03]}, "by_charge": {"+3": {"nearest_atoms_Å": {"O": [1.93, 1.95, 2.02, 2.02, 2.1, 2.1, 3.43], "Ta": [3.0, 3.0, 3.42, 3.43], "Sr": [3.18]}, "guest_off_its_site_Å": 1.02, "largest_move_of_a_host_atom_Å": 0.59, "the_cell's_moment_μB": 0, "highest_filled_orbital": {"eV": 0.01, "percent_on_the_guest": 2}, "lowest_empty_orbital": {"eV": 1.43, "percent_on_the_guest": 58}}, "+2": {"nearest_atoms_Å": {"O": [1.97, 2.01, 2.04, 2.07, 2.16, 2.28, 3.27, 3.28, 3.3], "Ta": [2.87, 3.29, 3.31]}, "guest_off_its_site_Å": 0.81, "largest_move_of_a_host_atom_Å": 0.64, "the_cell's_moment_μB": 1, "moment_on_the_guest_μB": 0.64, "highest_filled_orbital": {"eV": 0.6, "percent_on_the_guest": 65}, "lowest_empty_orbital": {"eV": 1.41, "percent_on_the_guest": 66}}, "+1": {"nearest_atoms_Å": {"O": [1.96, 2.07, 2.07, 2.08, 2.08, 3.12, 3.19, 3.54], "Ta": [2.87, 2.87], "Sr": [3.31, 3.34]}, "guest_off_its_site_Å": 1.08, "largest_move_of_a_host_atom_Å": 0.19, "the_cell's_moment_μB": 0, "highest_filled_orbital": {"eV": 0.67, "percent_on_the_guest": 72}, "lowest_empty_orbital": {"eV": 2.79, "percent_on_the_guest": 68}}, "-1": {"nearest_atoms_Å": {"O": [2.05, 2.08, 2.09, 2.14, 2.84, 3.2, 3.29, 3.44], "Ta": [2.6, 2.61, 3.6], "Sr": [3.31]}, "guest_off_its_site_Å": 1.11, "largest_move_of_a_host_atom_Å": 1.17, "the_cell's_moment_μB": 0, "highest_filled_orbital": {"eV": 1.37, "percent_on_the_guest": 75}, "lowest_empty_orbital": {"eV": 3.31, "percent_on_the_guest": 1}}}}, "HSE06": {"moments_and_shares": "Hirshfeld's and Voronoi's, in our DFT code", "nearest_atoms_of_the_replaced_atom_Å": {"O": [2.52, 2.58, 2.58, 2.59, 2.6, 2.69, 2.78, 2.78, 2.88, 2.96, 2.96, 3.04]}, "by_charge": {"+3": {"nearest_atoms_Å": {"O": [1.9, 1.91, 1.99, 2.0, 2.07, 2.07, 3.46], "Ta": [2.96, 2.96, 3.41, 3.41], "Sr": [3.15]}, "guest_off_its_site_Å": 1.06, "largest_move_of_a_host_atom_Å": 0.62, "the_cell's_moment_μB": 0, "highest_filled_orbital": {"eV": 0.03, "percent_on_the_guest": 0}, "lowest_empty_orbital": {"eV": 2.55, "percent_on_the_guest": 50}}, "+2": {"nearest_atoms_Å": {"O": [1.93, 1.99, 2.0, 2.03, 2.15, 2.27, 3.25, 3.28, 3.29], "Ta": [2.85, 3.27, 3.3]}, "guest_off_its_site_Å": 0.82, "largest_move_of_a_host_atom_Å": 0.67, "the_cell's_moment_μB": 1, "moment_on_the_guest_μB": 0.67, "highest_filled_orbital": {"eV": 0.36, "percent_on_the_guest": 50}, "lowest_empty_orbital": {"eV": 2.54, "percent_on_the_guest": 58}}, "+1": {"nearest_atoms_Å": {"O": [1.93, 2.04, 2.04, 2.06, 2.06, 3.14, 3.2, 3.56], "Ta": [2.85, 2.85], "Sr": [3.3, 3.34]}, "guest_off_its_site_Å": 1.11, "largest_move_of_a_host_atom_Å": 0.19, "the_cell's_moment_μB": 0, "highest_filled_orbital": {"eV": 0.5, "percent_on_the_guest": 58}, "lowest_empty_orbital": {"eV": 4.02, "percent_on_the_guest": 48}}, "-1": {"nearest_atoms_Å": {"O": [2.04, 2.07, 2.07, 2.13, 2.8, 3.19, 3.28, 3.39], "Ta": [2.58, 2.59, 3.58], "Sr": [3.33]}, "guest_off_its_site_Å": 1.09, "largest_move_of_a_host_atom_Å": 1.12, "the_cell's_moment_μB": 0, "highest_filled_orbital": {"eV": 1.3, "percent_on_the_guest": 63}, "lowest_empty_orbital": {"eV": 4.21, "percent_on_the_guest": 1}}}}, "DD-RSH-CAM": {"moments_and_shares": "Hirshfeld's and Voronoi's, in our DFT code", "nearest_atoms_of_the_replaced_atom_Å": {"O": [2.53, 2.58, 2.58, 2.59, 2.59, 2.7, 2.78, 2.78, 2.88, 2.91, 2.91, 3.03]}, "by_charge": {"+3": {"nearest_atoms_Å": {"O": [1.89, 1.91, 1.99, 1.99, 2.06, 2.06, 3.44], "Ta": [2.95, 2.95, 3.4, 3.4], "Sr": [3.15]}, "guest_off_its_site_Å": 1.07, "largest_move_of_a_host_atom_Å": 0.61, "the_cell's_moment_μB": 0, "highest_filled_orbital": {"eV": 0.01, "percent_on_the_guest": 0}, "lowest_empty_orbital": {"eV": 3.33, "percent_on_the_guest": 50}}, "+1": {"nearest_atoms_Å": {"O": [1.92, 2.03, 2.03, 2.05, 2.05, 3.14, 3.18, 3.56], "Ta": [2.83, 2.84], "Sr": [3.3, 3.35]}, "guest_off_its_site_Å": 1.11, "largest_move_of_a_host_atom_Å": 0.19, "the_cell's_moment_μB": 0, "highest_filled_orbital": {"eV": 0.22, "percent_on_the_guest": 55}, "lowest_empty_orbital": {"eV": 4.78, "percent_on_the_guest": 9}}, "-1": {"nearest_atoms_Å": {"O": [2.04, 2.06, 2.07, 2.14, 2.77, 3.16, 3.25, 3.36], "Ta": [2.59, 2.61, 3.55], "Sr": [3.34]}, "guest_off_its_site_Å": 1.07, "largest_move_of_a_host_atom_Å": 1.06, "the_cell's_moment_μB": 0, "highest_filled_orbital": {"eV": 1.22, "percent_on_the_guest": 61}, "lowest_empty_orbital": {"eV": 4.91, "percent_on_the_guest": 0}}}}}, "structure": {"host": {"relaxed_in": "r²SCAN", "relaxed_by": "our DFT code", "cell": {"a": 25.143, "b": 5.553, "c": 5.558}, "sites": [["Sr", "4a", 0, 0.2478, 0], ["Bi", "8b", 0.1999, 0.2819, 0.0875], ["Ta", "8b", 0.0833, 0.2521, 0.4973], ["O", "4a", 0, 0.2068, 0.4833], ["O", "8b", 0.0675, 0.4914, 0.7453], ["O", "8b", 0.0836, 0.0127, 0.2263], ["O", "8b", 0.1567, 0.317, 0.4776], ["O", "8b", 0.2503, 0.0204, 0.2961]], "starting_structure": "a measured one from the Crystallography Open Database"}, "defect_in_r²SCAN": {"supercell_vectors_Å": [[0.0, 0.0, -11.117], [0.0, 11.105, -5.558], [12.571, -2.776, 0.0]], "the_16_nearest_atoms_from_the_guest_by_charge_Å": {"+3": [["O", 0.0, -1.62, 1.05], ["O", 0.0, 0.11, -1.95], ["O", -1.42, 1.41, -0.29], ["O", 1.42, 1.42, -0.29], ["O", -1.76, -1.04, -0.47], ["O", 1.77, -1.03, -0.47], ["Ta", 2.29, 0.36, -1.91], ["Ta", -2.29, 0.36, -1.91], ["Sr", 0.0, -2.5, -1.97], ["Ta", -2.18, -2.44, 1.02], ["Ta", 2.18, -2.44, 1.02], ["O", -2.29, -1.02, 2.35], ["O", 2.27, -1.03, 2.36], ["O", 1.7, 1.82, 2.43], ["O", -1.71, 1.83, 2.44], ["O", -0.01, 3.42, 0.88]], "+2": [["O", 0.44, -0.33, 1.89], ["O", 0.53, -1.86, -0.55], ["O", -1.72, -1.01, 0.42], ["O", -1.1, 1.53, 0.86], ["O", -0.96, 0.99, -1.66], ["O", 1.88, 1.19, 0.48], ["Ta", -1.76, 0.07, 2.26], ["O", 0.47, 3.14, -0.78], ["O", -1.65, -1.62, -2.33], ["Ta", -1.68, -2.75, -0.7], ["O", 2.89, -1.39, 0.77], ["Ta", -1.53, 2.86, -0.68], ["Ta", 2.64, 0.07, 2.06], ["O", 2.28, 1.51, -2.17], ["Sr", 0.53, -2.79, 2.2], ["O", 0.53, -0.2, -3.59]], "+1": [["O", 0.0, 1.96, -0.06], ["O", 1.58, 0.31, 1.29], ["O", -1.58, 0.31, 1.3], ["O", -1.6, 0.22, -1.3], ["O", 1.6, 0.23, -1.3], ["Ta", -2.26, 1.77, -0.01], ["Ta", 2.26, 1.77, -0.01], ["O", 0.01, -1.32, 2.83], ["O", 0.0, -1.31, -2.91], ["Sr", 0.0, 1.73, -2.83], ["Sr", 0.0, 1.73, 2.86], ["O", -2.17, -2.45, 1.35], ["O", 2.18, -2.46, 1.36], ["O", 0.0, -3.59, -0.05], ["Ta", -2.06, -1.08, 2.78], ["Ta", 2.07, -1.08, 2.78]], "-1": [["O", 0.77, -1.84, -0.49], ["O", -0.91, 1.76, 0.63], ["O", 0.78, 0.28, 1.91], ["O", -1.15, -0.58, -1.71], ["Ta", -1.41, 0.42, 2.15], ["Ta", -1.4, -2.17, -0.36], ["O", -2.15, -1.32, 1.31], ["O", -1.0, 2.15, -2.16], ["O", 3.1, -0.81, 0.76], ["Sr", 0.84, -2.26, 2.27], ["O", 2.61, 2.06, 0.88], ["Ta", -1.27, 0.62, -3.31], ["O", 0.8, 0.34, -3.51], ["Ta", -1.31, 3.33, -0.57], ["Ta", 2.94, 0.57, 2.16], ["Ta", 2.93, -2.21, -0.57]]}}}, "notes": {"on all the methods": ["Charges from +3 to −1 were calculated, in a supercell of 112 atoms whose images lie 11.1 Å apart. There, at one mean-value k-point, away from Γ, VASP relaxed 116 defect structures with PBEsol, and then, with r²SCAN, the best at each charge that the defect held. A relaxation stops, often at its first step in the second functional, once it is predicted to gain under 4 meV more in the first or 8 meV in the second (16 after its first step), and that gain is counted. One that runs out of steps may have up to 50 meV left. The size correction (after Kumagai and Oba) uses a static permittivity of 66 to 85 by axis. Of the structures in PBEsol, 60 began from random distortions, at charges of +3, +2, +1, 0 and −1. Where PBEsol left other forms near the best there, the lowest few were relaxed in r²SCAN too. Last, five in PBEsol began from the best structure of a nearby charge. That stage, with its finds carried to nearby charges, lowered the first supercell's own state by 0.12 eV at +1 and 0.34 eV at 0.", "No charge more positive than +3 was calculated, though it may reach one, so a level may be missing, and the formation energy too high.", "Only the nearest neighbours are listed, so longer bonds may be left out.", "Every value leaves out spin–orbit coupling, which in r²SCAN narrows the host's gap by 0.02 eV (1%). It is strong in the 5d shell of Ir, so any level or spin that involves that shell is less sure.", "The host was relaxed with its symmetry kept. On a coarser k-mesh that both codes took, VASP's gap with the supercell's PAW files differs from our DFT code's in HSE06 by −0.061 eV (−1.6%), and in DD-RSH-CAM by −0.062 eV (−1.4%). The conduction-band bottom is set by our DFT code's gap, so depths below it from VASP's cells would change by as much against VASP's own.", "DD-RSH-CAM's share of exact exchange comes from the electronic permittivity in r²SCAN, and wasn't made self-consistent. Fitted to the screening in the random-phase approximation on r²SCAN's bands, its inverse range is 1.40 Å⁻¹.", "The search can still miss a lower structure. In 91 settled defects of a random sample, twelve further random starting structures at each charge that they held lowered the least energy at some Fermi level by over 0.1 eV in 11, in r²SCAN's first supercell. The median of those falls was 0.4 eV (17% of the gap), and the largest 1.9 eV. Counting unstable charges too, 27 of 424 states fell by over 0.1 eV. This record's values include no such further random structures.", "At a charge of +1 and 0, the stage with random starts replaced the search's earlier state, for a gain of under 0.5 eV. That earlier state didn't go on to any larger supercell or hybrid, where it could be the lower. ", "To scale any error here, 0.1 eV is 2.7% of this crystal's gap in HSE06. The tests and other runs of ours that the methods' notes cite mostly used earlier builds of the programs."], "on r²SCAN": ["Aligned by the mean electrostatic potential, HSE06's valence-band top lies 0.57 eV below r²SCAN's, and its conduction-band bottom 0.28 eV above r²SCAN's, whose gap is 2.92 eV with the supercell's settings. Unless it is said below, a deep level stays put while those edges move, so its depth changes by that edge's shift.", "With r²SCAN, VASP also relaxed the states that are stable or nearly so in a larger supercell, of 252 atoms whose images lie 15.1 Å apart, and corrected them likewise. That changed their energies by +0.02 eV at +3, −0.04 eV at +2, +0.03 eV at +1, +0.04 eV at 0 and +0.02 eV at −1. The results include those changes, while the structures and the relaxation that follows a capture are the first cell's. Any other charge takes the change of the nearest one that was repeated. Counting from the valence-band top, the first cell alone gave (+3/+2) at 1.16 eV; (+2/+1) at 1.56 eV; (+1/−1) at 2.57 eV.", "The level (+1/−1) takes more than one electron at once, but there the charge 0 lies 0.09 eV higher, so near that a negative U isn't shown.", "At a charge of +1, it has 5 O at 1.96 to 2.08 Å, where Sr had 12 O at 2.53 to 3.03 Å (of which 7 O are now 3.12 to 3.71 Å away), and lies 1.1 Å off the site. At a charge of +2, with one unpaired electron and 66% of the atoms' spin on one Ir, it has 6 O at 1.97 to 2.28 Å, where Sr had 12 O at 2.53 to 3.03 Å (of which 6 O are now 3.27 to 3.75 Å away), and lies 0.8 Å off the site. At a charge of +3, it has 6 O at 1.93 to 2.10 Å, where Sr had 12 O at 2.53 to 3.03 Å (of which 6 O are now 3.43 to 3.80 Å away), and lies 1.0 Å off the site. At a charge of −1, it has 5 O at 2.05 to 2.84 Å, where Sr had 12 O at 2.53 to 3.03 Å (of which 7 O are now 3.20 to 3.75 Å away), and lies 1.1 Å off the site, and one O atom has moved 1.2 Å away from the defect's site.", "At a charge of +2 the defect can capture an electron from the conduction-band bottom, which frees 2.13 eV. The atoms then move, by 21.5 amu^½ Å in mass-weighted distance, and give 1.12 eV to phonons, so the emission peaks at 1.01 eV. Of that relaxation, 0.29 eV is the correction for the cell's size, mostly for the ions' polarisation beyond it. The motion and its forces are only those within the cell. By the forces that set off that motion, the phonons' mean energy is 58 meV. That makes the band 0.60 eV wide at half its height in the cold, and 0.67 eV at 300 K. The two states' parabolas cross 0.23 eV up, which is the classical barrier to capture without light. Any error in HSE06's gap passes into these energies. Stiff modes rule the phonons' mean energy, and far softer ones the atoms' motion, so that Huang–Rhys factor can't be trusted. This isn't the light of a transition within Ir's own d or f shells, which wasn't calculated. In our tests of an earlier version of this method in GaN, emission peaks were 0.15 to 0.9 eV too low, or 4 to 26% of its gap.", "Where Ir has a partly filled d or f shell, its levels are less sure, since r²SCAN misplaces such a shell.", "O₂ is taken as no richer than at 1000 K and 1 bar, and all else is at 0 K. With the Fermi level less than 0.67 eV above the valence-band top its energy is below zero, so it would form until it had pushed the Fermi level back.", "In such a compound of Bi and Ta, HSE06's gap may be too wide as well as too narrow, and the levels' depths err with it. The edges' error also passes into the formation energies of charged states, and of those with a shallow or localised carrier.", "The chemical potentials rest on energies at 0 K in r²SCAN, by our DFT code, of the elements, the host and any competing phases, each relaxed within its symmetry and searched for lower magnetic states in small cells. Those phases were picked from lists of known and predicted crystals by earlier calculations and learned potentials' estimates, so one may have been missed. Unmeasured cells that seem to be only the host with a little of the guest weren't counted."], "on HSE06": ["Our DFT code then relaxed the perfect cell and six of the defect's structures in HSE06, on the same lattice. The perfect cell's atoms moved by up to 0.07 Å, which gained 0.29 eV, and the defect's structures were given the same moves beforehand. The valence-band top and the gap of 3.76 eV are HSE06's by our DFT code for the crystal's own cell, whose atoms were relaxed likewise, but on a k-mesh and with its symmetry kept. That narrowed the gap by 0.01 eV.", "At each structure's end our DFT code searched for a lower electronic state, with the net spin free. The atoms were held in that search, so it can miss a state that is lower only once they have moved. For the states that count it found none more than 0.03 eV lower.", "With r²SCAN, VASP also relaxed the states that are stable or nearly so in a larger supercell, of 252 atoms whose images lie 15.1 Å apart, and corrected them likewise. That changed their energies by +0.02 eV at +3, −0.04 eV at +2, +0.03 eV at +1, +0.04 eV at 0 and +0.02 eV at −1. HSE06 wasn't run in that cell, and its energies at those charges are given the same changes. Any other charge takes the change of the nearest one that was repeated.", "As the Fermi level rises through the gap, the defect's charge goes from +3 to +2, then +1, then −1. (+3/+2) lies 1.06 eV above the valence-band top and 2.70 eV below the conduction-band bottom. (+2/+1) lies 1.32 eV above the valence-band top and 2.44 eV below the conduction-band bottom. (+1/−1) lies 2.74 eV above the valence-band top and 1.02 eV below the conduction-band bottom. It takes more than one electron at once (negative U), and there the charge 0 lies 0.11 eV higher.", "Counting from the valence-band top, the study from r²SCAN's energies, in HSE06's gap of 3.77 eV on r²SCAN's structure, has (+3/+2) at 1.10 eV; (+2/+1) at 1.63 eV; (+1/−1) at 2.57 eV.", "At a charge of +1, it has 5 O at 1.93 to 2.06 Å, where Sr had 12 O at 2.52 to 3.04 Å (of which 7 O are now 3.14 to 3.69 Å away), and lies 1.1 Å off the site. At a charge of +2, with one unpaired electron and 66% of the atoms' spin on one Ir, it has 6 O at 1.93 to 2.27 Å, where Sr had 12 O at 2.52 to 3.04 Å (of which 6 O are now 3.25 to 3.74 Å away), and lies 0.8 Å off the site. At a charge of +3, it has 6 O at 1.90 to 2.07 Å, where Sr had 12 O at 2.52 to 3.04 Å (of which 6 O are now 3.46 to 3.84 Å away), and lies 1.1 Å off the site. At a charge of −1, it has 5 O at 2.04 to 2.80 Å, where Sr had 12 O at 2.52 to 3.04 Å (of which 7 O are now 3.19 to 3.74 Å away), and lies 1.1 Å off the site, and one O atom has moved 1.1 Å away from the defect's site.", "The defect's own relaxation in HSE06 gained 0.10 eV at +3, 0.05 eV at +2, 0.04 eV at +1, 0.03 eV at 0 and 0.06 eV at −1.", "At a charge of +2 the defect can capture an electron from the conduction-band bottom, which frees 2.44 eV. The atoms then move, by 21.9 amu^½ Å in mass-weighted distance, and give 1.42 eV to phonons, so the emission peaks at 1.02 eV. Of that relaxation, 0.30 eV is the correction for the cell's size, mostly for the ions' polarisation beyond it. The motion and its forces are only those within the cell. By the forces that set off that motion, the phonons' mean energy is 58 meV. That makes the band 0.67 eV wide at half its height in the cold, and 0.75 eV at 300 K. The two states' parabolas cross 0.18 eV up, which is the classical barrier to capture without light. Any error in HSE06's gap passes into these energies. Stiff modes rule the phonons' mean energy, and far softer ones the atoms' motion, so that Huang–Rhys factor can't be trusted. This isn't the light of a transition within Ir's own d or f shells, which wasn't calculated. This hybrid's light, as it's calculated here, wasn't checked against measurement.", "Where Ir has a partly filled d or f shell, its levels are less sure, since its starting structures and spins come from semilocal functionals, and a hybrid too can misplace such a shell.", "In such a compound of Bi and Ta, HSE06's gap may be too wide as well as too narrow, and the levels' depths err with it."], "on DD-RSH-CAM": ["Our DFT code then relaxed the perfect cell and six of the defect's structures in DD-RSH-CAM, on the same lattice. The perfect cell's atoms moved by up to 0.13 Å, which gained 1.06 eV, and the defect's structures were given the same moves beforehand. The valence-band top and the gap of 4.43 eV are DD-RSH-CAM's by our DFT code for the crystal's own cell, whose atoms were relaxed likewise, but on a k-mesh and with its symmetry kept. That narrowed the gap by 0.03 eV. DD-RSH-CAM's share of exact exchange falls from 100% at short range to 19% at long range, which is the inverse of the crystal's electronic permittivity, and is half way between at 0.3 Å. Where a band edge is made of d levels whose shell isn't full, DD-RSH-CAM's gap can be far too wide: by 1 to 3 eV in the monoxides from MnO to NiO (Liu et al., 2020, J. Phys.: Condens. Matter 32, 015502). In our tests it is 0.7 eV too wide in TiO₂, whose shell is empty, and in LiCoO₂, whose cobalt has no moment, it is 6.5 eV where HSE06 gives 4.2.", "At each structure's end our DFT code searched for a lower electronic state, with the net spin free. The atoms were held in that search, so it can miss a state that is lower only once they have moved. For the states that count it found none more than 0.03 eV lower.", "With r²SCAN, VASP also relaxed the states that are stable or nearly so in a larger supercell, of 252 atoms whose images lie 15.1 Å apart, and corrected them likewise. That changed their energies by +0.02 eV at +3, −0.04 eV at +2, +0.03 eV at +1, +0.04 eV at 0 and +0.02 eV at −1. DD-RSH-CAM wasn't run in that cell, and its energies at those charges are given the same changes. Any other charge takes the change of the nearest one that was repeated.", "As the Fermi level rises through the gap, the defect's charge goes from +3 to +1, then −1. (+3/+1) lies 1.33 eV above the valence-band top and 3.10 eV below the conduction-band bottom. It takes more than one electron at once, but there the charge +2 lies 0.02 eV higher, so near that a negative U isn't shown. (+1/−1) lies 3.31 eV above the valence-band top and 1.12 eV below the conduction-band bottom. It takes more than one electron at once, but there the charge 0 lies 0.06 eV higher, so near that a negative U isn't shown.", "Counting from the valence-band top, the study from r²SCAN's energies, in HSE06's gap of 3.8 eV, has (+3/+2) at 1.10 eV; (+2/+1) at 1.63 eV; (+1/−1) at 2.57 eV. That puts (+3/+2) 2.66 eV, (+2/+1) 2.13 eV and (+1/−1) 1.19 eV below HSE06's conduction-band bottom.", "At a charge of +1, it has 5 O at 1.92 to 2.05 Å, where Sr had 12 O at 2.53 to 3.03 Å (of which 7 O are now 3.14 to 3.66 Å away), and lies 1.1 Å off the site. At a charge of +3, it has 6 O at 1.89 to 2.06 Å, where Sr had 12 O at 2.53 to 3.03 Å (of which 6 O are now 3.44 to 3.85 Å away), and lies 1.1 Å off the site. At a charge of −1, it has 5 O at 2.04 to 2.77 Å, where Sr had 12 O at 2.53 to 3.03 Å (of which 7 O are now 3.16 to 3.75 Å away), and lies 1.1 Å off the site, and one O atom has moved 1.1 Å away from the defect's site.", "The defect's own relaxation in DD-RSH-CAM gained 0.21 eV at +3, 0.14 eV at +2, 0.06 eV at +1, 0.07 eV at 0 and 0.21 eV at −1.", "The following capture's numbers are only for information, and aren't settled, since one of its two states isn't counted as stable. At a charge of +3 the defect can capture an electron from the conduction-band bottom, which frees 3.08 eV. The atoms then rearrange, by 26.3 amu^½ Å in mass-weighted distance, and give 1.54 eV to phonons, so the emission peaks at 1.54 eV. Of that relaxation, 0.35 eV is the correction for the cell's size, mostly for the ions' polarisation beyond it. The motion and its forces are only those within the cell. An atom moves by 1.5 Å or more, even to the nearest copy of the final structure. Any error in DD-RSH-CAM's gap passes into these energies. So this capture's relaxation probably includes a step from one well to another, which one pair of parabolas doesn't describe, and no phonon energy, Huang–Rhys factor, barrier or width is given. This capture is at the level (+3/+2), 1.35 eV above the valence-band top and 3.08 eV below the conduction-band bottom. That isn't among the levels above, since the state at a charge of +2 misses being stable by 0.02 eV where it comes nearest. In that state, with one unpaired electron and 68% of the atoms' spin on one Ir, it has 6 O at 1.92 to 2.29 Å, where Sr had 12 O at 2.53 to 3.03 Å (of which 6 O are now 3.20 to 3.70 Å away), and lies 0.8 Å off the site.", "Where Ir has a partly filled d or f shell, its levels are less sure, since its starting structures and spins come from semilocal functionals, and a hybrid too can misplace such a shell."]}, "run_times": ["HSE06 single point, with a search for lower states, in our DFT code, 2 runs (112 atoms): 490 to 852 s each on 8 vCPUs (AMD EPYC).", "HSE06 relaxation, with a search for lower states, in our DFT code, 7 runs (112 atoms): 1,200 to 4,687 s each on 8 vCPUs (AMD EPYC, Intel Xeon).", "HSE06 band edges of the host in our DFT code (28 atoms): 61 s on 16 vCPUs (AMD EPYC).", "HSE06 relaxation of the host's own cell in our DFT code (28 atoms): 318 s on 8 vCPUs (AMD EPYC).", "HSE06 band edges of the host in our DFT code (28 atoms): 111 s on 8 vCPUs (AMD EPYC).", "DD-RSH-CAM single point, with a search for lower states, in our DFT code, 2 runs (112 atoms): 1,713 to 3,313 s each on 8 vCPUs (AMD EPYC, Intel Xeon).", "DD-RSH-CAM relaxation, with a search for lower states, in our DFT code, 7 runs (112 atoms): 2,359 to 11,337 s each on 8 vCPUs (AMD EPYC, Intel Xeon).", "DD-RSH-CAM band edges of the host in our DFT code (28 atoms): 129 s on 16 vCPUs (AMD EPYC).", "DD-RSH-CAM relaxation of the host's own cell in our DFT code (28 atoms): 524 s on 8 vCPUs (AMD EPYC).", "DD-RSH-CAM band edges of the host in our DFT code (28 atoms): 783 s on 8 vCPUs (Intel Xeon).", "HSE06 single point of a reference in our DFT code, 2 runs (1 atoms): 17 to 20 s each on 8 vCPUs (AMD EPYC).", "r²SCAN single point, with a search for lower states, in our DFT code, 5 runs (112 atoms): 181 to 835 s each on 8 vCPUs (AMD EPYC, Intel Xeon).", "r²SCAN single point of a reference in our DFT code, 2 runs (1 atoms): 5 to 6 s each on 8 vCPUs (AMD EPYC, Intel Xeon).", "G₀W₀ of the host in our DFT code (28 atoms): 457 s on 16 vCPUs (Intel Xeon).", "G₀W₀ of a doped supercell in our DFT code, 3 runs (112 atoms): 178 to 619 s each on 16 vCPUs (AMD EPYC, Intel Xeon)."]}